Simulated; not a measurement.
{"formula": "PtC4O2N2H10Cl2", "space_group": "P-1", "property": "effective masses", "method": {"name": "r²SCAN+rVV10 without spin–orbit coupling or phonons, as the bare bands' conductivity masses, averaged over each edge's carriers at 300 K", "program": "The DFT code and BoltzTraP2 26.3.1"}, "notes": ["A carrier's mass is the harmonic mean over directions.", "The distance to the next band is the least at one k-point, among the states within 0.1 eV of the edge.", "Spin–orbit coupling on its heavy atoms can change the masses markedly.", "Values are capped at 50 mₑ. A heavier mass is only rough, and the interpolation's noise can make it far too light.", "Coordinates of k are in the reciprocal axes of the conventional cell.", "The remaining notes are on the crystal's structure and ground state.", "In a crystal of molecules, the gap in r²SCAN+rVV10 was typically 35 to 45% narrower than by G₀W₀ in our tests.", "With spin–orbit coupling a gap in r²SCAN+rVV10 is usually too narrow, so it needn't be nearer the real one than the gap without."], "caution": "The crystal's structure or ground state is in some doubt; see the notes after the results.", "structure": {"cell": {"a": 3.906, "b": 6.787, "c": 8.593, "alpha": 76.7, "beta": 83.72, "gamma": 79.06}, "sites": [["N", "2i", 0.171, 0.8996, 0.8005], ["H", "2i", 0.0648, 0.7938, 0.5101], ["H", "2i", 0.0604, 0.3473, 0.1482], ["H", "2i", 0.1642, 0.5313, 0.6098], ["H", "2i", 0.4872, 0.6941, 0.5738], ["H", "2i", 0.4401, 0.1128, 0.7399], ["Pt", "1a", 0, 0, 0], ["C", "2i", 0.0987, 0.742, 0.7614], ["C", "2i", 0.2113, 0.6855, 0.6052], ["O", "2i", 0.3666, 0.0169, 0.6845], ["Cl", "2i", 0.3039, 0.706, 0.1523]], "relaxed_in": "r²SCAN+rVV10", "starting_structure": "a measured one from the Crystallography Open Database"}, "values": {"electron_mass_mₑ": 3.3, "electron_masses_by_direction_mₑ": {"at 13° from the normal to the ac plane": 1.6, "at 12° from [10−1]": 6.8, "at 31° from a": 8.8}, "electron_density_of_states_mass_mₑ": 5.4, "effective_density_of_conduction_states_at_300_K_per_cm3": 3.2e+20, "conduction_bottom_at": "near k = (0.45, −0.26, 0.12)", "distance_to_the_next_conduction_band_eV": 0.36, "hole_mass_mₑ": 4.6, "hole_masses_by_direction_mₑ": {"at 6° from a": 1.9, "at 14° from the normal to the ac plane": 9.8, "normal to the ab plane": "over 50"}, "hole_density_of_states_mass_mₑ": 6.0, "effective_density_of_valence_states_at_300_K_per_cm3": 3.7e+20, "valence_top_at": "zone-boundary point k = (0.5, 0.5, 0.5)", "distance_to_the_next_valence_band_eV": 0.18}, "ground_state": {"method": "r²SCAN+rVV10", "program": "dft", "energy_above_hull_meV_per_atom": 352, "magnetic_order": "none"}, "notes_on_the_results": {"notes": ["Holes, whose edge lies at the zone-boundary point k = (0.5, 0.5, 0.5): 1.85 mₑ at 6° from a, 9.75 at 14° from the normal to the ac plane and 280 normal to the ab plane, with a harmonic mean of 4.65. Their density-of-states mass, with all bands and valleys, is 5.99 mₑ. At the edge's own wavevector, the next band lies 0.30 eV lower. Among the states within 0.1 eV of the edge, that vertical distance falls to about 0.18 eV.", "The remaining notes are on the crystal's structure and ground state.", "Its volume ends 5% smaller and its cell's a ends 7% shorter than in the measured structure from which it began. The calculation leaves out thermal and zero-point expansion."], "on_the_method": {"known_error": "We have no test on crystals of molecules or on bands as narrow as its electrons' and holes', whose masses depend strongly on the functional, and whose real carriers often hop as small polarons."}}, "run_times": {"this_property": ["r²SCAN+rVV10 single point with band energies, 6 runs (21 atoms, 48 k-points): from 5 s (bands at 1 k-point) to 14 s (bands at 320 k-points) on 16 vCPUs (AMD EPYC), summing to 61 s.", "BoltzTraP2, band interpolation and Boltzmann transport (21 atoms, 5 bands, 651 irreducible k-points): 11 s on 4 vCPUs (AMD EPYC).", "Together these used 17 vCPU-minutes."]}}